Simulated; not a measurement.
{"formula": "La6P2Se3S", "space_group": "C2/m", "property": "surface energy and work function", "of": {"face": "(0 0 1)", "termination": "half a plane of S, with La at 0.78 Å beneath it as cut"}, "method": {"name": "r²SCAN+rVV10 on a slab", "program": "dft", "known_error": "In our r²SCAN tests, work functions were 0.2 eV too low on average and up to 0.7 (37 faces of 16 crystals), and five elements' mean surface energies within 21% of measurement; compounds' are untested."}, "notes": ["The surface stress is rough: in our test on one face of a metal, it went from 0.8 to 1.9 N/m with the mesh and the thickness.", "The cut leaves half of one plane on each side, and a face that ends in a whole plane can have very different values.", "The slab is bare and stoichiometric. A learned potential (PET-OMat) chose its cut and starting positions, from which r²SCAN+rVV10 relaxed it. A reconstruction may have been missed, and no other thickness was tried."], "values": {"surface_energy_J_per_m2": 1.21, "work_function_eV": 3.11, "tensile_surface_stress_averaged_over_directions_N_per_m": 0.4, "outer_atoms_move_out_from_slab_middle_A": {"S": -0.16}}, "structure": {"cell": {"a": 18.652, "b": 4.253, "c": 8.564, "beta": 103.93}, "sites": [["La", "4i", 0.1639, 0, 0.5936], ["La", "4i", 0.1707, 0, 0.074], ["La", "4i", 0.4959, 0, 0.2573], ["P", "4i", 0.3341, 0, 0.1683], ["Se", "2a", 0, 0, 0], ["Se", "4i", 0.3336, 0, 0.6663], ["S", "2c", 0, 0, 0.5]], "relaxed_in": "r²SCAN+rVV10", "starting_structure": "a calculated one from the Alexandria database", "slab": {"atoms": 48, "thickness_A": 16.6, "surface_cell": {"a": 4.25, "b": 18.65, "gamma": 90.0}}}, "ground_state": {"method": "r²SCAN+rVV10", "program": "dft", "energy_above_hull_meV_per_atom": 2, "magnetic_order": "none"}, "notes_on_the_results": {"notes": ["The cut breaks 10.1 La–Se (3.09 Å) and 7.6 La–S (2.96 to 2.97 Å) bonds per nm², for the two new faces together.", "Another cut of this face gives 1.22 J/m², as the mean of its two sides."]}, "run_times": {"this_property": ["The learned potential PET-OMat, first guess at the structure, which DFT may not use (12 atoms): 10 s on 4 vCPUs (AMD EPYC).", "The learned potential PET-OMat, screening and relaxations of candidate slabs, 3 runs (at most 112 atoms): from 27 s (1 face) to 4.1 min (17 faces) on 16 vCPUs, summing to 5.1 min.", "r²SCAN+rVV10 relaxation in a fixed cell, 5 runs (cell with vacuum): from 49 s (24 atoms, 45 k-points, 4 steps) to 2.4 min (24 atoms, 36 k-points, 5 steps) on 16 vCPUs (Intel Xeon), summing to 8.3 min.", "r²SCAN+rVV10 single point, 9 runs: from 24 s (24 atoms, 91 k-points, cell with vacuum) to 95 s (48 atoms, 30 k-points, cell with vacuum) on 16 vCPUs, summing to 9.4 min.", "Together these used 6.1 vCPU-hours.", "These runs were for 5 cuts of its faces together."]}}